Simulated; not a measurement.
{"formula": "Mg(HSeO3)2·4H2O", "space_group": "C2/c", "property": "infrared spectrum", "method": {"name": "r²SCAN+rVV10, from the harmonic vibrations at Γ and the Born charges, with the response to a field in r²SCAN", "program": "dft", "known_error": "In our tests of r²SCAN on 200 measured infrared and Raman lines of 41 crystals, half of the frequencies were within 1.6% and nine in ten within 7%, soft ones worst, but no intensity was compared with a measurement."}, "notes": ["By symmetry, the optical modes are 33Ag + 36Bg, seen in Raman spectra alone; and 32Au + 34Bu, seen in infrared spectra alone.", "Only a few kinds of bond are examined in naming a mode's motion, so it may also stretch others.", "The lines are at their harmonic, transverse frequencies. Stability away from Γ wasn't calculated. Intensities are areas, averaged over directions and for a mole of the formula as it's written. A relative one has the largest as 100, and is null where symmetry forbids the line. Brackets give the direction of the field that is absorbed. Only the main shares of the kinetic energy are given.", "Harmonic stretches of bonds to H lie several per cent above the real ones.", "The remaining notes are on the crystal's structure and ground state.", "The gap in r²SCAN+rVV10 is typically 20 to 30% too narrow, by our tests."], "caution": "Some of these results are doubtful; see the notes after them.", "values": {"infrared_active_lines": 66, "strongest_line_cm-1": 2894, "its_intensity_km_per_mol": 5478, "total_intensity_km_per_mol": 26370, "highest_polar_longitudinal_frequency_cm-1": 3509, "lines": [{"frequency_cm-1": 58, "symmetry": "Bg", "relative_intensity": null, "raman_active": true, "kinetic_energy": "Se 59%, O 37%", "motion": "shifts HSeO₃ groups"}, {"frequency_cm-1": 58, "symmetry": "Ag", "relative_intensity": null, "raman_active": true, "kinetic_energy": "O 57%, Se 34%"}, {"frequency_cm-1": 66, "symmetry": "Ag", "relative_intensity": null, "raman_active": true, "kinetic_energy": "O 48%, Se 44%", "motion": "shifts HSeO₃ groups"}, {"frequency_cm-1": 69, "symmetry": "Au (∥ b)", "relative_intensity": 0, "raman_active": false, "kinetic_energy": "Se 58%, O 39%", "motion": "shifts HSeO₃ groups"}, {"frequency_cm-1": 74, "symmetry": "Bu (⊥ b)", "relative_intensity": 0, "raman_active": false, "kinetic_energy": "O 66%, Se 31%"}, {"frequency_cm-1": 77, "symmetry": "Bg", "relative_intensity": null, "raman_active": true, "kinetic_energy": "O 75%, Se 18%"}, {"frequency_cm-1": 80, "symmetry": "Ag", "relative_intensity": null, "raman_active": true, "kinetic_energy": "Se 51%, O 47%", "motion": "shifts HSeO₃ groups"}, {"frequency_cm-1": 83, "symmetry": "Bu (⊥ b)", "relative_intensity": 0, "raman_active": false, "kinetic_energy": "O 81%"}, {"frequency_cm-1": 90, "symmetry": "Bg", "relative_intensity": null, "raman_active": true, "kinetic_energy": "O 65%, Se 25%"}, {"frequency_cm-1": 100, "symmetry": "Bg", "relative_intensity": null, "raman_active": true, "kinetic_energy": "O 76%, Se 18%", "motion": "shifts H₂O groups"}, {"frequency_cm-1": 106, "symmetry": "Ag", "relative_intensity": null, "raman_active": true, "kinetic_energy": "O 50%, Se 48%", "motion": "shifts HSeO₃ groups"}, {"frequency_cm-1": 112, "symmetry": "Bg", "relative_intensity": null, "raman_active": true, "kinetic_energy": "O 73%, Se 23%", "motion": "shifts H₂O groups"}, {"frequency_cm-1": 121, "symmetry": "Au (∥ b)", "relative_intensity": 0, "raman_active": false, "kinetic_energy": "O 81%, Se 15%"}, {"frequency_cm-1": 121, "symmetry": "Bu (⊥ b)", "relative_intensity": 0, "raman_active": false, "kinetic_energy": "O 83%", "motion": "shifts H₂O groups"}, {"frequency_cm-1": 126, "symmetry": "Au (∥ b)", "relative_intensity": 0, "raman_active": false, "kinetic_energy": "Se 56%, O 41%", "motion": "shifts HSeO₃ groups"}, {"frequency_cm-1": 128, "symmetry": "Bg", "relative_intensity": null, "raman_active": true, "kinetic_energy": "O 81%"}, {"frequency_cm-1": 130, "symmetry": "Bu (⊥ b)", "relative_intensity": 0, "raman_active": false, "kinetic_energy": "O 82%", "motion": "shifts H₂O groups"}, {"frequency_cm-1": 137, "symmetry": "Bg", "relative_intensity": null, "raman_active": true, "kinetic_energy": "O 90%", "motion": "shifts H₂O groups"}, {"frequency_cm-1": 141, "symmetry": "Bu (⊥ b)", "relative_intensity": 0, "raman_active": false, "kinetic_energy": "O 87%", "motion": "shifts H₂O groups"}, {"frequency_cm-1": 147, "symmetry": "Ag", "relative_intensity": null, "raman_active": true, "kinetic_energy": "O 88%"}, {"frequency_cm-1": 148, "symmetry": "Au (∥ b)", "relative_intensity": 0, "raman_active": false, "kinetic_energy": "O 70%, Se 21%"}, {"frequency_cm-1": 165, "symmetry": "Bu (⊥ b)", "relative_intensity": 0, "raman_active": false, "kinetic_energy": "O 89%", "motion": "shifts H₂O groups"}, {"frequency_cm-1": 166, "symmetry": "Au (∥ b)", "relative_intensity": 0, "raman_active": false, "kinetic_energy": "O 93%", "motion": "turns HSeO₃ groups"}, {"frequency_cm-1": 170, "symmetry": "Ag", "relative_intensity": null, "raman_active": true, "kinetic_energy": "O 75%", "motion": "shifts H₂O groups"}, {"frequency_cm-1": 172, "symmetry": "Bg", "relative_intensity": null, "raman_active": true, "kinetic_energy": "O 72%, Se 18%", "motion": "shifts H₂O groups"}, {"frequency_cm-1": 189, "symmetry": "Ag", "relative_intensity": null, "raman_active": true, "kinetic_energy": "O 87%"}, {"frequency_cm-1": 191, "symmetry": "Bg", "relative_intensity": null, "raman_active": true, "kinetic_energy": "O 78%"}, {"frequency_cm-1": 194, "symmetry": "Bu (⊥ b)", "relative_intensity": 0, "raman_active": false, "kinetic_energy": "O 66%, Se 23%"}, {"frequency_cm-1": 208, "symmetry": "Bu (⊥ b)", "relative_intensity": 0, "raman_active": false, "kinetic_energy": "O 73%, Se 18%"}, {"frequency_cm-1": 218, "symmetry": "Au (∥ b)", "relative_intensity": 0, "raman_active": false, "kinetic_energy": "O 82%"}, {"frequency_cm-1": 221, "symmetry": "Bg", "relative_intensity": null, "raman_active": true, "kinetic_energy": "O 66%, Mg 21%"}, {"frequency_cm-1": 227, "symmetry": "Au (∥ b)", "relative_intensity": 2, "raman_active": false, "kinetic_energy": "O 59%, Mg 27%"}, {"frequency_cm-1": 232, "symmetry": "Bg", "relative_intensity": null, "raman_active": true, "kinetic_energy": "O 71%, Se 19%"}, {"frequency_cm-1": 239, "symmetry": "Ag", "relative_intensity": null, "raman_active": true, "kinetic_energy": "O 63%, Mg 22%", "motion": "shifts H₂O groups"}, {"frequency_cm-1": 241, "symmetry": "Bu (⊥ b)", "relative_intensity": 0, "raman_active": false, "kinetic_energy": "O 88%"}, {"frequency_cm-1": 257, "symmetry": "Bg", "relative_intensity": null, "raman_active": true, "kinetic_energy": "O 86%", "motion": "shifts H₂O groups"}, {"frequency_cm-1": 262, "symmetry": "Au (∥ b)", "relative_intensity": 0, "raman_active": false, "kinetic_energy": "O 83%", "motion": "shifts H₂O groups"}, {"frequency_cm-1": 263, "symmetry": "Bu (⊥ b)", "relative_intensity": 0, "raman_active": false, "kinetic_energy": "O 87%", "motion": "shifts H₂O groups"}, {"frequency_cm-1": 277, "symmetry": "Bg", "relative_intensity": null, "raman_active": true, "kinetic_energy": "O 74%, Mg 20%"}, {"frequency_cm-1": 282, "symmetry": "Ag", "relative_intensity": null, "raman_active": true, "kinetic_energy": "O 85%", "motion": "turns HSeO₃ groups"}, {"frequency_cm-1": 291, "symmetry": "Ag", "relative_intensity": null, "raman_active": true, "kinetic_energy": "O 84%", "motion": "shifts H₂O groups"}, {"frequency_cm-1": 292, "symmetry": "Au (∥ b)", "relative_intensity": 0, "raman_active": false, "kinetic_energy": "O 90%"}, {"frequency_cm-1": 304, "symmetry": "Bg", "relative_intensity": null, "raman_active": true, "kinetic_energy": "Mg 60%, O 36%"}, {"frequency_cm-1": 307, "symmetry": "Bu (⊥ b)", "relative_intensity": 8, "raman_active": false, "kinetic_energy": "O 59%, Mg 37%"}, {"frequency_cm-1": 312, "symmetry": "Bu (⊥ b)", "relative_intensity": 4, "raman_active": false, "kinetic_energy": "Mg 71%, O 22%", "motion": "stretches Mg–O"}, {"frequency_cm-1": 326, "symmetry": "Bu (⊥ b)", "relative_intensity": 3, "raman_active": false, "kinetic_energy": "O 58%, Mg 28%"}, {"frequency_cm-1": 353, "symmetry": "Au (∥ b)", "relative_intensity": 2, "raman_active": false, "kinetic_energy": "O 88%", "motion": "bends HSeO₃ groups"}, {"frequency_cm-1": 359, "symmetry": "Ag", "relative_intensity": null, "raman_active": true, "kinetic_energy": "O 87%", "motion": "bends HSeO₃ groups"}, {"frequency_cm-1": 360, "symmetry": "Bg", "relative_intensity": null, "raman_active": true, "kinetic_energy": "O 71%, Mg 21%", "motion": "shifts H₂O groups"}, {"frequency_cm-1": 370, "symmetry": "Bu (⊥ b)", "relative_intensity": 0, "raman_active": false, "kinetic_energy": "O 87%", "motion": "shifts H₂O groups"}, {"frequency_cm-1": 389, "symmetry": "Bg", "relative_intensity": null, "raman_active": true, "kinetic_energy": "O 59%, Mg 28%", "motion": "bends HSeO₃ groups"}, {"frequency_cm-1": 397, "symmetry": "Au (∥ b)", "relative_intensity": 0, "raman_active": false, "kinetic_energy": "O 91%"}, {"frequency_cm-1": 401, "symmetry": "Ag", "relative_intensity": null, "raman_active": true, "kinetic_energy": "O 90%", "motion": "bends HSeO₃ groups"}, {"frequency_cm-1": 434, "symmetry": "Ag", "relative_intensity": null, "raman_active": true, "kinetic_energy": "O 90%", "motion": "shifts H₂O groups"}, {"frequency_cm-1": 439, "symmetry": "Bu (⊥ b)", "relative_intensity": 0, "raman_active": false, "kinetic_energy": "O 81%", "motion": "bends HSeO₃ groups"}, {"frequency_cm-1": 444, "symmetry": "Bg", "relative_intensity": null, "raman_active": true, "kinetic_energy": "O 81%", "motion": "bends HSeO₃ groups"}, {"frequency_cm-1": 449, "symmetry": "Au (∥ b)", "relative_intensity": 0, "raman_active": false, "kinetic_energy": "O 88%"}, {"frequency_cm-1": 468, "symmetry": "Au (∥ b)", "relative_intensity": 1, "raman_active": false, "kinetic_energy": "O 81%", "motion": "bends HSeO₃ groups"}, {"frequency_cm-1": 473, "symmetry": "Ag", "relative_intensity": null, "raman_active": true, "kinetic_energy": "O 82%", "motion": "bends HSeO₃ groups"}, {"frequency_cm-1": 481, "symmetry": "Bu (⊥ b)", "relative_intensity": 6, "raman_active": false, "kinetic_energy": "O 69%", "motion": "bends HSeO₃ groups"}, {"frequency_cm-1": 482, "symmetry": "Bg", "relative_intensity": null, "raman_active": true, "kinetic_energy": "O 74%", "motion": "bends HSeO₃ groups"}, {"frequency_cm-1": 520, "symmetry": "Ag", "relative_intensity": null, "raman_active": true, "kinetic_energy": "Mg 48%, O 45%", "motion": "stretches Mg–O"}, {"frequency_cm-1": 523, "symmetry": "Au (∥ b)", "relative_intensity": 2, "raman_active": false, "kinetic_energy": "Mg 47%, O 47%", "motion": "stretches Mg–O"}, {"frequency_cm-1": 583, "symmetry": "Bg", "relative_intensity": null, "raman_active": true, "kinetic_energy": "H 90%", "motion": "turns H₂O groups"}, {"frequency_cm-1": 584, "symmetry": "Bu (⊥ b)", "relative_intensity": 2, "raman_active": false, "kinetic_energy": "H 93%", "motion": "turns H₂O groups"}, {"frequency_cm-1": 604, "symmetry": "Ag", "relative_intensity": null, "raman_active": true, "kinetic_energy": "H 94%", "motion": "turns H₂O groups"}, {"frequency_cm-1": 608, "symmetry": "Au (∥ b)", "relative_intensity": 0, "raman_active": false, "kinetic_energy": "H 86%", "motion": "turns H₂O groups"}, {"frequency_cm-1": 612, "symmetry": "Bu (⊥ b)", "relative_intensity": 1, "raman_active": false, "kinetic_energy": "H 76%, O 19%", "motion": "turns H₂O groups"}, {"frequency_cm-1": 615, "symmetry": "Bg", "relative_intensity": null, "raman_active": true, "kinetic_energy": "H 81%", "motion": "turns H₂O groups"}, {"frequency_cm-1": 621, "symmetry": "Au (∥ b)", "relative_intensity": 0, "raman_active": false, "kinetic_energy": "O 55%, H 34%", "motion": "stretches Se–O"}, {"frequency_cm-1": 634, "symmetry": "Ag", "relative_intensity": null, "raman_active": true, "kinetic_energy": "O 68%, H 18%", "motion": "stretches Se–O"}, {"frequency_cm-1": 634, "symmetry": "Bu (⊥ b)", "relative_intensity": 3, "raman_active": false, "kinetic_energy": "O 56%, H 35%", "motion": "stretches Se–O"}, {"frequency_cm-1": 644, "symmetry": "Bg", "relative_intensity": null, "raman_active": true, "kinetic_energy": "O 62%, H 25%", "motion": "stretches Se–O"}, {"frequency_cm-1": 650, "symmetry": "Ag", "relative_intensity": null, "raman_active": true, "kinetic_energy": "H 86%", "motion": "turns H₂O groups"}, {"frequency_cm-1": 659, "symmetry": "Au (∥ b)", "relative_intensity": 0, "raman_active": false, "kinetic_energy": "H 78%, O 18%", "motion": "turns H₂O groups"}, {"frequency_cm-1": 694, "symmetry": "Bg", "relative_intensity": null, "raman_active": true, "kinetic_energy": "H 93%", "motion": "turns H₂O groups"}, {"frequency_cm-1": 706, "symmetry": "Bu (⊥ b)", "relative_intensity": 1, "raman_active": false, "kinetic_energy": "H 88%", "motion": "turns H₂O groups"}, {"frequency_cm-1": 723, "symmetry": "Au (∥ b)", "relative_intensity": 6, "raman_active": false, "kinetic_energy": "H 91%", "motion": "turns H₂O groups"}, {"frequency_cm-1": 755, "symmetry": "Ag", "relative_intensity": null, "raman_active": true, "kinetic_energy": "H 92%", "motion": "turns H₂O groups"}, {"frequency_cm-1": 763, "symmetry": "Bu (⊥ b)", "relative_intensity": 7, "raman_active": false, "kinetic_energy": "H 52%, O 39%"}, {"frequency_cm-1": 766, "symmetry": "Ag", "relative_intensity": null, "raman_active": true, "kinetic_energy": "O 79%, Se 18%", "motion": "stretches Se–O antisymmetrically"}, {"frequency_cm-1": 769, "symmetry": "Bg", "relative_intensity": null, "raman_active": true, "kinetic_energy": "H 65%, O 29%", "motion": "turns H₂O groups"}, {"frequency_cm-1": 786, "symmetry": "Bu (⊥ b)", "relative_intensity": 7, "raman_active": false, "kinetic_energy": "H 51%, O 41%"}, {"frequency_cm-1": 804, "symmetry": "Bg", "relative_intensity": null, "raman_active": true, "kinetic_energy": "H 48%, O 44%"}, {"frequency_cm-1": 806, "symmetry": "Au (∥ b)", "relative_intensity": 3, "raman_active": false, "kinetic_energy": "O 66%, H 23%", "motion": "stretches Se–O"}, {"frequency_cm-1": 821, "symmetry": "Bu (⊥ b)", "relative_intensity": 5, "raman_active": false, "kinetic_energy": "H 89%", "motion": "turns H₂O groups"}, {"frequency_cm-1": 827, "symmetry": "Au (∥ b)", "relative_intensity": 4, "raman_active": false, "kinetic_energy": "H 72%, O 23%", "motion": "turns H₂O groups"}, {"frequency_cm-1": 832, "symmetry": "Ag", "relative_intensity": null, "raman_active": true, "kinetic_energy": "H 92%", "motion": "turns H₂O groups"}, {"frequency_cm-1": 835, "symmetry": "Bg", "relative_intensity": null, "raman_active": true, "kinetic_energy": "H 71%, O 24%", "motion": "turns H₂O groups"}, {"frequency_cm-1": 844, "symmetry": "Bg", "relative_intensity": null, "raman_active": true, "kinetic_energy": "O 60%, H 33%", "motion": "stretches Se–O symmetrically"}, {"frequency_cm-1": 844, "symmetry": "Bu (⊥ b)", "relative_intensity": 11, "raman_active": false, "kinetic_energy": "H 69%, O 27%"}, {"frequency_cm-1": 846, "symmetry": "Ag", "relative_intensity": null, "raman_active": true, "kinetic_energy": "O 84%", "motion": "stretches Se–O symmetrically"}, {"frequency_cm-1": 850, "symmetry": "Au (∥ b)", "relative_intensity": 4, "raman_active": false, "kinetic_energy": "O 72%, H 19%", "motion": "stretches Se–O"}, {"frequency_cm-1": 851, "symmetry": "Bu (⊥ b)", "relative_intensity": 7, "raman_active": false, "kinetic_energy": "H 79%, O 18%", "motion": "turns H₂O groups"}, {"frequency_cm-1": 874, "symmetry": "Bu (⊥ b)", "relative_intensity": 0, "raman_active": false, "kinetic_energy": "O 53%, H 41%", "motion": "stretches Se–O symmetrically"}, {"frequency_cm-1": 879, "symmetry": "Bg", "relative_intensity": null, "raman_active": true, "kinetic_energy": "H 80%, O 18%", "motion": "turns H₂O groups"}, {"frequency_cm-1": 882, "symmetry": "Au (∥ b)", "relative_intensity": 0, "raman_active": false, "kinetic_energy": "H 82%, O 16%"}, {"frequency_cm-1": 887, "symmetry": "Bg", "relative_intensity": null, "raman_active": true, "kinetic_energy": "H 91%", "motion": "turns H₂O groups"}, {"frequency_cm-1": 911, "symmetry": "Ag", "relative_intensity": null, "raman_active": true, "kinetic_energy": "H 93%"}, {"frequency_cm-1": 919, "symmetry": "Ag", "relative_intensity": null, "raman_active": true, "kinetic_energy": "H 96%", "motion": "turns H₂O groups"}, {"frequency_cm-1": 930, "symmetry": "Bg", "relative_intensity": null, "raman_active": true, "kinetic_energy": "H 88%", "motion": "turns H₂O groups"}, {"frequency_cm-1": 931, "symmetry": "Bu (⊥ b)", "relative_intensity": 0, "raman_active": false, "kinetic_energy": "H 94%", "motion": "turns H₂O groups"}, {"frequency_cm-1": 935, "symmetry": "Au (∥ b)", "relative_intensity": 0, "raman_active": false, "kinetic_energy": "H 97%", "motion": "turns H₂O groups"}, {"frequency_cm-1": 1227, "symmetry": "Bu (⊥ b)", "relative_intensity": 5, "raman_active": false, "kinetic_energy": "H 94%", "motion": "bends HSeO₃ groups"}, {"frequency_cm-1": 1235, "symmetry": "Bg", "relative_intensity": null, "raman_active": true, "kinetic_energy": "H 93%", "motion": "bends HSeO₃ groups"}, {"frequency_cm-1": 1240, "symmetry": "Ag", "relative_intensity": null, "raman_active": true, "kinetic_energy": "H 95%", "motion": "bends HSeO₃ groups"}, {"frequency_cm-1": 1243, "symmetry": "Au (∥ b)", "relative_intensity": 0, "raman_active": false, "kinetic_energy": "H 94%", "motion": "bends HSeO₃ groups"}, {"frequency_cm-1": 1635, "symmetry": "Au (∥ b)", "relative_intensity": 6, "raman_active": false, "kinetic_energy": "H 93%", "motion": "bends H₂O groups"}, {"frequency_cm-1": 1638, "symmetry": "Ag", "relative_intensity": null, "raman_active": true, "kinetic_energy": "H 93%", "motion": "bends H₂O groups"}, {"frequency_cm-1": 1653, "symmetry": "Ag", "relative_intensity": null, "raman_active": true, "kinetic_energy": "H 93%", "motion": "bends H₂O groups"}, {"frequency_cm-1": 1654, "symmetry": "Au (∥ b)", "relative_intensity": 0, "raman_active": false, "kinetic_energy": "H 93%", "motion": "bends H₂O groups"}, {"frequency_cm-1": 1664, "symmetry": "Bu (⊥ b)", "relative_intensity": 3, "raman_active": false, "kinetic_energy": "H 94%", "motion": "bends H₂O groups"}, {"frequency_cm-1": 1664, "symmetry": "Bg", "relative_intensity": null, "raman_active": true, "kinetic_energy": "H 94%", "motion": "bends H₂O groups"}, {"frequency_cm-1": 1743, "symmetry": "Ag", "relative_intensity": null, "raman_active": true, "kinetic_energy": "H 94%", "motion": "bends H₂O groups"}, {"frequency_cm-1": 1747, "symmetry": "Au (∥ b)", "relative_intensity": 0, "raman_active": false, "kinetic_energy": "H 95%", "motion": "bends H₂O groups"}, {"frequency_cm-1": 2894, "symmetry": "Au (∥ b)", "relative_intensity": 100, "raman_active": false, "kinetic_energy": "H 93%", "motion": "stretches O–H"}, {"frequency_cm-1": 2894, "symmetry": "Ag", "relative_intensity": null, "raman_active": true, "kinetic_energy": "H 93%", "motion": "stretches O–H"}, {"frequency_cm-1": 2957, "symmetry": "Bu (⊥ b)", "relative_intensity": 19, "raman_active": false, "kinetic_energy": "H 93%", "motion": "stretches O–H"}, {"frequency_cm-1": 2965, "symmetry": "Bg", "relative_intensity": null, "raman_active": true, "kinetic_energy": "H 93%", "motion": "stretches O–H"}, {"frequency_cm-1": 3216, "symmetry": "Bg", "relative_intensity": null, "raman_active": true, "kinetic_energy": "H 94%", "motion": "stretches O–H"}, {"frequency_cm-1": 3219, "symmetry": "Bu (⊥ b)", "relative_intensity": 92, "raman_active": false, "kinetic_energy": "H 94%", "motion": "stretches O–H"}, {"frequency_cm-1": 3223, "symmetry": "Ag", "relative_intensity": null, "raman_active": true, "kinetic_energy": "H 95%", "motion": "stretches O–H"}, {"frequency_cm-1": 3239, "symmetry": "Au (∥ b)", "relative_intensity": 12, "raman_active": false, "kinetic_energy": "H 95%", "motion": "stretches O–H"}, {"frequency_cm-1": 3300, "symmetry": "Bu (⊥ b)", "relative_intensity": 14, "raman_active": false, "kinetic_energy": "H 92%", "motion": "stretches O–H antisymmetrically"}, {"frequency_cm-1": 3302, "symmetry": "Bg", "relative_intensity": null, "raman_active": true, "kinetic_energy": "H 92%", "motion": "stretches O–H antisymmetrically"}, {"frequency_cm-1": 3306, "symmetry": "Ag", "relative_intensity": null, "raman_active": true, "kinetic_energy": "H 95%", "motion": "stretches O–H symmetrically"}, {"frequency_cm-1": 3312, "symmetry": "Au (∥ b)", "relative_intensity": 24, "raman_active": false, "kinetic_energy": "H 96%", "motion": "stretches O–H symmetrically"}, {"frequency_cm-1": 3393, "symmetry": "Ag", "relative_intensity": null, "raman_active": true, "kinetic_energy": "H 95%", "motion": "stretches O–H"}, {"frequency_cm-1": 3402, "symmetry": "Bu (⊥ b)", "relative_intensity": 94, "raman_active": false, "kinetic_energy": "H 92%", "motion": "stretches O–H antisymmetrically"}, {"frequency_cm-1": 3408, "symmetry": "Bg", "relative_intensity": null, "raman_active": true, "kinetic_energy": "H 92%", "motion": "stretches O–H antisymmetrically"}, {"frequency_cm-1": 3409, "symmetry": "Au (∥ b)", "relative_intensity": 10, "raman_active": false, "kinetic_energy": "H 95%", "motion": "stretches O–H"}, {"frequency_cm-1": 3485, "symmetry": "Au (∥ b)", "relative_intensity": 0, "raman_active": false, "kinetic_energy": "H 95%", "motion": "stretches O–H"}, {"frequency_cm-1": 3485, "symmetry": "Ag", "relative_intensity": null, "raman_active": true, "kinetic_energy": "H 95%", "motion": "stretches O–H"}, {"frequency_cm-1": 3505, "symmetry": "Bu (⊥ b)", "relative_intensity": 5, "raman_active": false, "kinetic_energy": "H 94%", "motion": "stretches O–H"}, {"frequency_cm-1": 3525, "symmetry": "Bg", "relative_intensity": null, "raman_active": true, "kinetic_energy": "H 94%", "motion": "stretches O–H"}]}, "structure": {"cell": {"a": 14.54, "b": 7.403, "c": 10.939, "beta": 126.89}, "sites": [["Mg", "4e", 0, 0.0313, 0.25], ["H", "8f", 0.0596, 0.3809, 0.3328], ["H", "8f", 0.0618, 0.3195, 0.8316], ["H", "8f", 0.176, 0.4317, 0.064], ["H", "8f", 0.1792, 0.2291, 0.2272], ["H", "8f", 0.2323, 0.4878, 0.9834], ["Se", "8f", 0.1377, 0.135, 0.6131], ["O", "4e", 0, 0.3031, 0.25], ["O", "4e", 0, 0.7581, 0.25], ["O", "8f", 0.1129, 0.037, 0.1898], ["O", "8f", 0.1398, 0.0339, 0.4782], ["O", "8f", 0.1579, 0.4687, 0.9658], ["O", "8f", 0.2108, 0.3545, 0.2399]], "relaxed_in": "r²SCAN+rVV10", "starting_structure": "a calculated one from the Materials Project"}, "ground_state": {"method": "r²SCAN+rVV10", "program": "dft", "energy_above_hull_meV_per_atom": 0, "magnetic_order": "none"}, "notes_on_the_results": {"notes": ["The second strongest line, at 3402 cm⁻¹, is 94% as strong as the strongest, so a small error could make them change places.", "The Born charges, as means over directions and each element's atoms, are 2.22 for Mg, 0.66 for H, 2.31 for Se and −1.34 for O. A line's dipole needn't follow from the mean Born charges, since their principal values run from 1.82 to 2.68 for Mg, from 0.19 to 1.89 for H, from 1.35 to 2.87 for Se and from −2.32 to −0.62 for O."]}, "run_times": {"this_property": ["r²SCAN+rVV10 finite-difference Γ-point phonons with their ground state (46 atoms, 24 k-points): 19 min on 16 vCPUs (Intel Xeon).", "r²SCAN DFPT permittivity and Born charges with their ground state (46 atoms, 24 k-points, further k-points of its own for the field's response): 24 s on 16 vCPUs (Intel Xeon).", "Together these used 5.2 vCPU-hours."]}}